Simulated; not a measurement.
{"formula": "Mg5NiRh4", "space_group": "P4/mmm", "property": "relaxed structure and formation energy", "method": {"name": "r²SCAN", "program": "dft", "known_error": "On magnetic metals in our tests, it missed measured formation enthalpies by 0.08 eV per atom and volumes by 2% on average. Its competing phases and elements may have used any of our builds. Put on one zero, their energies agreed within 0.13 meV per atom in nine of ten, but about one magnetic run in fifty ended in another state."}, "notes": ["A learned potential took the relaxation's first steps, and DFT finished it. No distortion of lower symmetry was looked for, except any that an order of spins or orbitals brings, so the crystal may be unstable against one.", "The hull is built from a list of measured and predicted phases of these elements, in the same method. Most of those were relaxed by a learned potential and then loosely by DFT, which in a few left the potential's cell as it was.", "In our tests the cohesive energies of 22 transition metals missed by 0.4 eV per atom on average, and a compound carries its elements' errors in proportion.", "The states at the Fermi level are averaged over about 0.1 eV.", "A label such as Mg1 counts that element's sites, in the structure's order.", "The formation energy is relative to hcp Mg, ferromagnetic fcc Ni and fcc Rh.", "Our list of phases has no other structure of this formula, so none was compared."], "caution": "Some of these results are doubtful; see the notes after them.", "values": {"formation_energy_eV_per_atom": -0.4, "energy_above_hull_meV_per_atom": 16, "cohesive_energy_eV_per_atom": 3.9, "band_gap_eV": 0.0, "states_at_fermi_level_per_eV_per_atom": 0.43, "unenhanced_sommerfeld_coefficient_mJ_per_K2_per_mol_of_atoms": 1.01, "density_g_per_cm3": 6.75, "volume_Å3_per_atom": 14.57, "magnetic_order": "antiferromagnetic", "kind_of_order_is_decided_in_this_method": false, "net_moment_μB_per_formula_unit": 0.0, "dimensions_of_bonding": 3, "is_polar": false, "nearest_neighbours_Å": {"Mg–Rh": 2.64, "Mg–Ni": 2.65}, "neighbours": {"Mg1": "8 Rh at 2.68 Å and 6 Mg at 3.09 Å", "Mg2": "8 Rh (4 at 2.67 and 4 at 2.69 Å) and 6 Mg (1 at 3.05 and 5 at 3.09 Å)", "Mg3": "4 Rh at 2.64 Å, 4 Ni at 2.65 Å and 6 Mg (1 at 2.99, 1 at 3.05 and 4 at 3.09 Å)", "Ni": "8 Mg at 2.65 Å, 2 Rh at 2.97 Å and 4 Ni at 3.09 Å", "Rh1": "8 Mg (4 at 2.67 and 4 at 2.68 Å) and 6 Rh (5 at 3.09 and 1 at 3.11 Å)", "Rh2": "8 Mg (4 at 2.64 and 4 at 2.69 Å), 1 Ni at 2.97 Å and 5 Rh (4 at 3.09 and 1 at 3.11 Å)"}, "lowest_mixture_of_other_formulas": [{"formula": "MgRh", "space_group": "Pm-3m", "share_of_atoms": 0.6, "formation_energy_eV_per_atom": -0.467, "structure_is_from": "the Materials Project"}, {"formula": "Mg3Rh2", "space_group": "I4/mmm", "share_of_atoms": 0.25, "formation_energy_eV_per_atom": -0.446, "structure_is_by_analogy": true}, {"formula": "MgNi2", "space_group": "P6_3/mmc", "share_of_atoms": 0.15, "formation_energy_eV_per_atom": -0.167, "structure_is_from": "the Materials Project"}], "energy_above_that_mixture_meV_per_atom": 16}, "structure": {"cell": {"a": 3.09, "c": 15.257}, "sites": [["Mg", "1a", 0, 0, 0], ["Mg", "2g", 0, 0, 0.2023], ["Mg", "2g", 0, 0, 0.4022], ["Ni", "1d", 0.5, 0.5, 0.5], ["Rh", "2h", 0.5, 0.5, 0.1013], ["Rh", "2h", 0.5, 0.5, 0.3052]], "relaxed_in": "r²SCAN", "before_relaxation": {"source": "a calculated one from the Alexandria database", "space_group": "P4/mmm", "cell": {"a": 3.129, "c": 15.388}, "sites": [["Mg", "1a", 0, 0, 0], ["Mg", "2g", 0, 0, 0.2025], ["Mg", "2g", 0, 0, 0.4019], ["Ni", "1d", 0.5, 0.5, 0.5], ["Rh", "2h", 0.5, 0.5, 0.1012], ["Rh", "2h", 0.5, 0.5, 0.3052]]}}, "notes_on_the_results": {"notes": ["The relaxed crystal is itself among the listed phases, one from Alexandria.", "The magnetic order is undecided, since the lowest states are too close to rank with confidence. DFT often gives a metal weak moments that the real one lacks, so this one's may not be real."]}, "run_times": {"relaxation_and_ground_state": ["The learned potential PET-OMat, first guess at the structure, which DFT may not use (10 atoms): 13 s on 4 vCPUs (AMD EPYC).", "r²SCAN single point, 4 runs (10 atoms): from 8 s (64 k-points, spin-polarised) to 42 s (576 k-points, spin-polarised) on 4 vCPUs (AMD EPYC), summing to 77 s.", "r²SCAN single point, 6 runs (20 atoms, spin-polarised): from 12 s to 35 s (both of those: 128 k-points, light settings) on 16 vCPUs (AMD EPYC), summing to 2.0 min.", "r²SCAN relaxation (10 atoms, 288 k-points, spin-polarised, 5 steps): 15 s on 16 vCPUs (AMD EPYC).", "r²SCAN single point with band energies (20 atoms, 288 k-points, bands at 120 k-points, spin-polarised): 52 s on 16 vCPUs (AMD EPYC).", "Together these used 55 vCPU-minutes."]}}